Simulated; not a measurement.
{"formula": "BaPoO3", "space_group": "P2_1/m", "property": "Bader charges", "method": {"name": "r²SCAN, with Bader's analysis of the density", "program": "our DFT code", "known_error": "In our tests on over 100 crystals, our DFT code's and VASP's mean charges of an element differed by 0.01 e in the median, and by about 0.3 e at most, in perchlorates, where our DFT code's match a calculation with all the electrons."}, "notes": ["A Bader charge is not an oxidation state: in a salt it's usually smaller, and in an alloy it also counts how the atoms share the space.", "Our own script averages the atoms' charges, and gives any maximum of the density on a bond between two like atoms of a non-metal or metalloid to those atoms.", "The values leave out spin–orbit coupling.", "The remaining notes are on the crystal's structure and ground state.", "Nearly all the compounds of Po from which the hull is built are copies of like elements' compounds, so a missing competing phase is likelier than usual.", "Without spin–orbit coupling, the gap in r²SCAN of a compound of Pb, Bi or Po can be far wider than the real one, as it is in PbTe and Bi₂Te₃.", "With spin–orbit coupling a gap in r²SCAN is usually too narrow, so it needn't be nearer the real one than the gap without."], "caution": "The crystal's structure or ground state is in some doubt; see the notes after the results.", "structure": {"cell": {"a": 4.36, "b": 6.264, "c": 7.338, "beta": 106.22}, "sites": [["Ba", "2e", 0.1711, 0.25, 0.3365], ["Po", "2e", 0.4236, 0.25, 0.8657], ["O", "2e", 0.9221, 0.25, 0.9004], ["O", "4f", 0.3319, 0.0137, 0.6776]], "relaxed_in": "r²SCAN", "starting_structure": "a guess, made by putting other elements into another crystal's structure, with its cell estimated from like compounds, by learned potentials and a fit to DFT's volumes"}, "values": {"mean_charges_e": {"Ba": 1.64, "Po": 2.18, "O": -1.27}, "mean_basin_volumes_Å3": {"Ba": 25.0, "Po": 19.8, "O": 17.2}}, "ground_state": {"method": "r²SCAN", "program": "our DFT code", "energy_above_hull_meV_per_atom": 24, "magnetic_order": "none"}, "notes_on_the_results": {"notes": ["The remaining notes are on the crystal's structure and ground state.", "The crystal lies 24 meV per atom above another structure of this formula, one built by analogy with a form of BaPbO₃, in space group I4/mcm."]}, "run_times": {"this_property": ["Our DFT code, r²SCAN single point with Bader charges (10 atoms, 192 k-points): 36 s on 4 vCPUs (Intel Xeon)."]}}